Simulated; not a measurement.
{"material": "amorphous SiO₂/largely crystalline HfO₂ with an oxide layer of 75% Dy and 25% Rb", "family": "dipole layers between amorphous silica and largely crystalline hafnia", "design": {"dopant": "Rb", "codopant": "Dy", "share": 75}, "added_cations_1e14_per_cm2": {"Dy": 5.44, "Rb": 1.81}, "method": "Learned potentials made this structure. NEP89 quenched the two films, and PET-MAD relaxed them, and then, with every mass set to 25 u, melted the middle of the stack at 5000 K, held it at 3200 K for 4.5 ps, cooled it to 1400 K in 9 ps and then to 100 K, and relaxed it. r²SCAN in our DFT code at 500 eV (PAW, Γ point, dipole correction) then relaxed it for up to 12 steps, towards 0.12 eV/Å. Atoms tagged 0 stayed where the potentials put them, and those tagged 2 moved as one body. The undoped stacks' and crystalline oxides' values were calculated beforehand in our DFT code, with the same PAW files. A threshold shift is the vacuum step of a blank, which is the same stack with a layer of HfO₂, less this stack's. The learned potential is poor for open 4f shells, so it melted Y in place of Dy, and only the DFT relaxation tells the two apart. There Dy is trivalent, with its 4f electrons held in the core, so their levels are left out of the gap.", "check_against_measurements": "This method missed its check: for six elements, differences between mean shifts were 0.32 V off, where 0.25 was allowed and predicting no change gives 0.44. That supports a large change's direction, and not its size. The other quantities are unchecked. Measured with Dy alone, in other stacks: about −0.25 V from a 1 nm cap, of which an unknown share reached the interface (Van Elshocht et al., Journal of Vacuum Science and Technology B 27, 209, 2009). No measured shift was compared for Rb.", "limits": "There is no silicon channel, gate metal or fixed charge, and the layer was put at the interface by hand. The potentials have no explicit long-range electrostatics. PET-MAD's energies favour large dipoles more than r²SCAN's do, so it probably exaggerates differences between layers. The slab's free faces can set its gap. The melt's height is fixed by an assumed volume for each oxide, which the added thickness mostly repeats.", "note": "This is one small glass. Its step scatters from glass to glass by 0.6 to 1.2 V, depending on the layer, so only the mean of many is a prediction. A state's shares are as our DFT code divides it among the atoms, and another division would give other shares.", "caution": "Some of these results are doubtful; see the notes after them.", "zero_of_the_shifts": "The blank only adds HfO₂ to HfO₂, which should shift nothing, yet its vacuum step lies 0.26 ± 0.05 V from that of the stack with no layer, for an unknown cause. So the zero of these shifts is unsure by about that much, and those from the blank were mostly more negative than the measured ones.", "threshold_shift_of_all_cells_V": {"mean": -0.789, "standard_error": 0.092, "cells": 127, "mean_from_the_stack_with_no_layer": -0.521}, "r2SCAN": {"vacuum_step_hafnia_less_silica_eV": -1.731, "slab_gap_eV": 3.336, "highest_filled_state_shares": {"Si": 0.01, "O": 0.92, "Hf": 0.0, "Dy": 0.07, "Rb": 0.0}, "lowest_empty_state_shares": {"Si": 0.0, "O": 0.41, "Hf": 0.59, "Dy": 0.0, "Rb": 0.0}, "threshold_shift_V": -0.411, "largest_force_left_eV_per_angstrom": 0.114, "dopants": {"Dy": {"effective_coordination_number": 4.94, "oxygen_bond_angstrom": 2.254, "share_of_its_oxygens_on_Si": 0.39, "share_of_its_oxygens_on_Hf": 0.61}, "Rb": {"effective_coordination_number": 6.74, "oxygen_bond_angstrom": 2.994, "share_of_its_oxygens_on_Si": 0.57, "share_of_its_oxygens_on_Hf": 0.43}}, "Si_O_Si_bridges": 43, "oxygens_on_one_Si": 10, "O_O_bonds": 0}, "structure_from_the_learned_potentials": {"cell_angstrom": [10.5, 10.5, 29.0], "elements": "Si Si O O O Si O Si Si O O Si O O Si O O O O O O Si O O Si Si Si Si O O O Si O O O O Si O Si O O O O O Si O O O Si O O Si O Si O O Si O O O Si O Si O O O O O Si O Si O Hf O Hf O O O O O O O O O Hf Hf Hf Hf O O O O O O O Hf Hf Hf O O O O O Hf Hf O O O O Hf O Hf O O O Hf O Hf Hf O Hf O O Hf O O O O Hf Hf Hf O Hf O O O O O Hf O Hf O O O O O Dy Dy O Rb O Dy Dy O O Rb O Dy Dy O O O", "tags": "110100111011100001001011010000100110001000000011011111000101111100111011111111111121212121222112112221222221222212122122121212212121112121111222111111111111111111", "positions_angstrom": [[8.631, 5.489, 12.643], [5.752, 7.562, 9.404], [6.332, 1.3, 5.086], [1.133, 3.561, 13.784], [5.314, 8.679, 8.293], [4.929, 1.329, 5.94], [4.938, 1.294, 11.601], [7.39, 3.846, 10.304], [2.468, 9.289, 13.587], [9.841, 3.925, 6.813], [4.302, 3.688, 12.802], [9.802, 0.21, 11.652], [0.468, 3.276, 11.37], [1.359, 10.039, 5.332], [8.41, 9.022, 7.28], [3.289, 8.158, 5.513], [5.456, 6.79, 6.309], [7.799, 5.098, 11.258], [3.045, 9.826, 7.525], [9.927, 9.384, 6.851], [4.56, 6.641, 9.932], [8.284, 3.799, 7.274], [2.447, 1.764, 10.582], [1.553, 10.302, 14.432], [10.483, 0.13, 5.978], [10.394, 8.033, 13.02], [7.74, 1.018, 5.86], [6.879, 6.454, 7.004], [4.402, 2.863, 6.02], [0.426, 1.409, 6.848], [10.475, 0.879, 10.343], [3.821, 6.833, 6.292], [3.861, 0.31, 5.249], [5.841, 3.319, 9.968], [9.94, 1.366, 12.836], [8.003, 7.577, 6.675], [0.567, 2.962, 7.239], [3.082, 6.84, 7.77], [0.918, 2.207, 10.222], [7.867, 2.301, 6.847], [8.279, 9.181, 8.872], [9.19, 0.723, 5.106], [6.716, 6.516, 8.623], [3.444, 5.372, 5.665], [4.472, 10.071, 8.299], [1.948, 3.514, 6.665], [7.594, 2.454, 11.233], [3.968, 10.291, 9.803], [2.856, 9.693, 5.895], [10.466, 9.284, 11.946], [6.553, 0.564, 9.72], [3.427, 5.781, 9.042], [6.485, 8.462, 10.573], [0.52, 6.981, 16.567], [8.104, 3.951, 8.866], [0.556, 2.949, 8.857], [3.469, 4.04, 6.615], [3.827, 8.923, 14.341], [7.447, 10.14, 6.642], [7.561, 5.989, 13.747], [6.143, 1.851, 10.66], [2.915, 10.155, 12.214], [10.408, 2.96, 12.865], [9.196, 4.024, 13.209], [3.98, 4.497, 8.12], [5.157, 0.792, 7.473], [2.47, 5.323, 10.226], [6.335, 2.976, 15.512], [3.506, 0.625, 11.088], [7.414, 4.981, 6.579], [7.415, 9.738, 10.11], [8.252, 10.254, 11.396], [6.03, 8.79, 18.213], [5.498, 10.422, 19.411], [9.158, 3.87, 18.707], [5.886, 7.509, 20.109], [7.276, 4.874, 18.891], [6.006, 5.702, 16.126], [7.628, 10.178, 18.3], [0.293, 6.064, 17.929], [2.231, 7.816, 20.228], [0.525, 2.994, 18.462], [2.324, 9.488, 23.906], [2.225, 5.303, 19.873], [2.322, 2.804, 22.38], [0.348, 4.028, 15.694], [5.821, 8.053, 22.386], [9.319, 9.266, 18.586], [4.072, 6.65, 21.9], [5.862, 2.412, 20.258], [9.324, 9.485, 23.91], [7.572, 9.172, 22.093], [2.321, 1.428, 23.852], [9.394, 0.078, 20.121], [4.009, 2.446, 18.105], [4.074, 0.139, 23.477], [0.61, 1.208, 19.628], [8.095, 2.197, 16.046], [2.322, 6.679, 23.855], [0.572, 9.172, 22.09], [0.575, 6.651, 21.899], [7.682, 2.348, 18.05], [0.572, 3.922, 22.087], [5.822, 2.805, 22.38], [7.573, 0.138, 23.478], [2.32, 4.237, 23.907], [7.571, 6.652, 21.899], [2.375, 2.634, 20.249], [4.071, 1.401, 21.896], [7.573, 5.388, 23.479], [0.575, 1.4, 21.894], [9.323, 2.804, 22.38], [9.45, 7.859, 20.153], [5.824, 4.233, 23.909], [4.228, 7.913, 18.116], [4.072, 5.388, 23.481], [7.574, 1.4, 21.896], [7.46, 1.172, 19.769], [0.573, 5.388, 23.478], [9.323, 6.675, 23.853], [2.534, 3.812, 18.499], [4.073, 3.922, 22.092], [2.312, 0.207, 19.552], [9.323, 8.054, 22.384], [4.203, 5.134, 18.46], [4.076, 9.175, 22.089], [9.322, 1.424, 23.849], [9.483, 5.301, 20.101], [2.324, 8.055, 22.383], [4.005, 1.234, 19.767], [0.573, 0.139, 23.476], [9.103, 2.546, 20.229], [3.886, 6.723, 19.674], [0.051, 0.182, 17.841], [5.822, 9.482, 23.914], [1.535, 7.911, 13.264], [9.323, 4.235, 23.907], [2.092, 4.023, 16.541], [7.771, 6.49, 19.85], [7.763, 7.598, 18.169], [0.671, 6.502, 19.866], [5.824, 1.422, 23.847], [7.573, 3.922, 22.09], [5.82, 6.674, 23.855], [9.812, 6.598, 12.39], [9.96, 8.243, 16.811], [7.831, 7.02, 15.829], [10.237, 10.299, 15.538], [3.934, 5.954, 14.071], [3.414, 1.818, 14.963], [10.392, 6.028, 15.388], [2.758, 4.96, 12.458], [5.675, 4.677, 14.097], [8.12, 0.35, 15.564], [9.436, 8.5, 14.226], [6.38, 9.815, 13.667], [8.992, 4.132, 16.678], [4.094, 7.3, 15.791], [5.805, 3.962, 17.575], [10.077, 2.168, 15.444], [2.014, 7.429, 16.398], [6.167, 8.467, 16.23]]}, "structure_after_r2SCAN": {"cell_angstrom": [10.5, 10.5, 29.0], "elements": "Si Si O O O Si O Si Si O O Si O O Si O O O O O O Si O O Si Si Si Si O O O Si O O O O Si O Si O O O O O Si O O O Si O O Si O Si O O Si O O O Si O Si O O O O O Si O Si O Hf O Hf O O O O O O O O O Hf Hf Hf Hf O O O O O O O Hf Hf Hf O O O O O Hf Hf O O O O Hf O Hf O O O Hf O Hf Hf O Hf O O Hf O O O O Hf Hf Hf O Hf O O O O O Hf O Hf O O O O O Dy Dy O Rb O Dy Dy O O Rb O Dy Dy O O O", "tags": "110100111011100001001011010000100110001000000011011111000101111100111011111111111121212121222112112221222221222212122122121212212121112121111222111111111111111111", "positions_angstrom": [[8.546, 5.468, 12.567], [5.735, 7.548, 9.397], [6.332, 1.3, 5.086], [1.011, 3.553, 13.776], [5.314, 8.679, 8.293], [4.929, 1.329, 5.94], [4.906, 1.271, 11.585], [7.327, 3.821, 10.26], [2.357, 9.272, 13.506], [9.841, 3.925, 6.813], [4.119, 3.623, 12.73], [9.762, 0.184, 11.584], [0.443, 3.244, 11.367], [1.359, 10.039, 5.332], [8.41, 9.022, 7.28], [3.289, 8.158, 5.513], [5.456, 6.79, 6.309], [7.679, 5.092, 11.206], [3.045, 9.826, 7.525], [9.927, 9.384, 6.851], [4.55, 6.623, 9.925], [8.284, 3.799, 7.274], [2.428, 1.764, 10.541], [1.415, 10.272, 14.332], [10.483, 0.13, 5.978], [10.322, 7.999, 12.89], [7.74, 1.018, 5.86], [6.879, 6.454, 7.004], [4.402, 2.863, 6.02], [0.426, 1.409, 6.848], [10.445, 0.871, 10.293], [3.821, 6.833, 6.292], [3.861, 0.31, 5.249], [5.794, 3.278, 9.9], [9.893, 1.321, 12.786], [8.003, 7.577, 6.675], [0.567, 2.962, 7.239], [3.082, 6.84, 7.77], [0.896, 2.192, 10.207], [7.867, 2.301, 6.847], [8.279, 9.181, 8.872], [9.19, 0.723, 5.106], [6.716, 6.516, 8.623], [3.444, 5.372, 5.665], [4.472, 10.071, 8.299], [1.948, 3.514, 6.665], [7.535, 2.444, 11.209], [3.947, 10.275, 9.794], [2.856, 9.693, 5.895], [10.4, 9.231, 11.798], [6.507, 0.539, 9.684], [3.41, 5.778, 9.032], [6.468, 8.444, 10.569], [0.383, 6.974, 16.36], [8.104, 3.951, 8.866], [0.556, 2.949, 8.857], [3.469, 4.04, 6.615], [3.722, 8.934, 14.26], [7.447, 10.14, 6.642], [7.467, 5.975, 13.653], [6.097, 1.824, 10.624], [2.826, 10.158, 12.158], [10.319, 2.928, 12.84], [9.088, 3.991, 13.114], [3.98, 4.497, 8.12], [5.157, 0.792, 7.473], [2.42, 5.331, 10.188], [6.147, 2.953, 15.325], [3.468, 0.62, 11.06], [7.414, 4.981, 6.579], [7.38, 9.724, 10.086], [8.2, 10.275, 11.363], [5.862, 8.692, 18.038], [5.294, 10.345, 19.193], [8.934, 3.764, 18.551], [5.712, 7.427, 19.947], [7.061, 4.765, 18.777], [5.834, 5.632, 15.977], [7.454, 10.078, 18.147], [0.259, 6.045, 17.728], [2.057, 7.737, 20.051], [0.328, 2.957, 18.241], [2.143, 9.374, 23.731], [2.051, 5.219, 19.741], [2.14, 2.689, 22.205], [0.194, 3.998, 15.663], [5.64, 7.938, 22.211], [9.149, 9.189, 18.432], [3.891, 6.535, 21.725], [5.684, 2.306, 20.092], [9.142, 9.37, 23.736], [7.39, 9.057, 21.918], [2.14, 1.313, 23.678], [9.237, -0.019, 19.957], [3.851, 2.383, 17.952], [3.893, 0.024, 23.303], [0.427, 1.142, 19.431], [7.901, 2.17, 15.846], [2.141, 6.564, 23.68], [0.391, 9.057, 21.915], [0.394, 6.536, 21.724], [7.484, 2.252, 17.862], [0.391, 3.807, 21.912], [5.641, 2.69, 22.205], [7.392, 0.023, 23.304], [2.139, 4.122, 23.732], [7.389, 6.537, 21.725], [2.173, 2.543, 20.068], [3.89, 1.286, 21.721], [7.391, 5.273, 23.304], [0.393, 1.285, 21.72], [9.141, 2.689, 22.205], [9.272, 7.764, 19.994], [5.642, 4.118, 23.734], [4.057, 7.819, 17.948], [3.891, 5.273, 23.306], [7.392, 1.285, 21.721], [7.262, 1.077, 19.59], [0.392, 5.273, 23.303], [9.142, 6.56, 23.678], [2.386, 3.754, 18.349], [3.891, 3.808, 21.917], [2.12, 0.131, 19.353], [9.141, 7.939, 22.209], [4.035, 5.066, 18.31], [3.894, 9.06, 21.914], [9.141, 1.309, 23.674], [9.319, 5.221, 19.872], [2.142, 7.94, 22.208], [3.815, 1.147, 19.584], [0.392, 0.024, 23.301], [8.924, 2.434, 20.054], [3.715, 6.646, 19.508], [-0.147, 0.137, 17.668], [5.64, 9.367, 23.739], [1.457, 7.887, 13.141], [9.142, 4.12, 23.732], [1.989, 4.003, 16.404], [7.592, 6.392, 19.683], [7.601, 7.495, 18.013], [0.511, 6.428, 19.684], [5.642, 1.308, 23.672], [7.392, 3.808, 21.915], [5.638, 6.559, 23.68], [9.743, 6.55, 12.288], [9.792, 8.195, 16.656], [7.695, 6.896, 15.724], [10.066, 10.273, 15.386], [3.852, 5.977, 13.872], [3.337, 1.754, 14.837], [10.22, 5.976, 15.236], [2.596, 4.929, 12.391], [5.545, 4.663, 13.91], [7.932, 0.34, 15.361], [9.358, 8.484, 14.081], [6.298, 9.611, 13.489], [8.76, 4.138, 16.546], [3.96, 7.262, 15.622], [5.627, 3.901, 17.387], [9.902, 2.16, 15.321], [1.851, 7.455, 16.105], [6.033, 8.378, 16.082]]}, "notes_on_the_results": {"known_limit": "Where our DFT code holds a lanthanide's 4f shell in the core, it uses pslibrary's PAW files with an added f projector. That projector was set by agreement with VASP, so a repeat in VASP isn't wholly independent. "}, "run_times": ["melt and quench of 2 cells with the learned potential PET-MAD, 64 runs (162 atoms): 2,013 to 7,165 s each on 4 vCPUs (AMD EPYC, Intel Xeon).", "r²SCAN relaxation in our DFT code, 127 runs (162 atoms): 134 to 1,082 s each on 16 vCPUs (AMD EPYC, Intel Xeon).", "HSE06 single point in our DFT code, 4 runs (162 atoms): 441 to 840 s each on 16 vCPUs (AMD EPYC, Intel Xeon)."]}